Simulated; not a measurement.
{"formula": "MgCo3O(PO4)3", "space_group": "P-1", "property": "band gap", "method": {"name": "HSE06, without phonons or spin–orbit coupling", "program": "dft", "known_error": "In our tests on 44 magnetic insulators of 3d metals, HSE06 missed the measured gap, mostly an edge of absorption, by 0.7 eV on average, and was usually too wide."}, "notes": ["Whether the gap is direct is judged in the zone of the magnetic cell, which is twice as large as the crystal's primitive cell and folds its bands.", "The remaining notes are on the crystal's structure and ground state.", "r²SCAN+U can choose the wrong magnetic order, or give one to a crystal that really has none.", "With a U, an order of the d orbitals can distort a crystal far more than it really does."], "structure": {"cell": {"a": 6.227, "b": 7.447, "c": 9.821, "alpha": 80.15, "beta": 85.13, "gamma": 89.53}, "sites": [["Mg", "2i", 0.239, 0.3685, 0.1743], ["Co", "1a", 0, 0, 0], ["Co", "1d", 0.5, 0, 0], ["Co", "2i", 0.2113, 0.7997, 0.5731], ["Co", "2i", 0.2572, 0.3483, 0.7926], ["P", "2i", 0.2427, 0.7293, 0.2413], ["P", "2i", 0.2573, 0.6794, 0.8861], ["P", "2i", 0.2634, 0.2137, 0.4998], ["O", "2i", 0.0534, 0.7961, 0.9084], ["O", "2i", 0.0541, 0.6235, 0.2012], ["O", "2i", 0.1121, 0.2738, 0.3823], ["O", "2i", 0.1671, 0.0347, 0.5901], ["O", "2i", 0.2178, 0.7636, 0.3877], ["O", "2i", 0.2391, 0.6307, 0.7402], ["O", "2i", 0.2431, 0.4877, 0.9729], ["O", "2i", 0.2613, 0.1186, 0.9076], ["O", "2i", 0.2658, 0.9128, 0.1384], ["O", "2i", 0.2709, 0.3521, 0.5972], ["O", "2i", 0.4302, 0.5998, 0.2148], ["O", "2i", 0.4713, 0.7747, 0.8933], ["O", "2i", 0.4796, 0.1816, 0.4273]], "relaxed_in": "r²SCAN+U (U = 2.3 eV on Co)", "starting_structure": "a calculated one from the Materials Project"}, "values": {"band_gap_eV": 2.34, "gap_type": "direct", "least_direct_gap_eV": 2.34, "sizes_of_the_largest_moments_within_atomic_spheres_μB": {"Co": 3.05, "O": 0.2}}, "ground_state": {"method": "r²SCAN+U", "program": "dft", "energy_above_hull_meV_per_atom": 78, "band_gap_eV": 1.03, "magnetic_order": "antiferromagnetic", "kind_of_order_is_decided_in_this_method": false}, "notes_on_the_results": {"notes": ["The remaining notes are on the crystal's structure and ground state.", "The crystal's relaxation began in space group P2_1/m with 40 atoms in the primitive cell, and didn't keep that symmetry."]}, "run_times": {"this_property": ["HSE06 single point with band energies (80 atoms, 8 k-points, bands at 2 k-points, spin-polarised): 5.4 min on 32 vCPUs (Intel Xeon)."]}}